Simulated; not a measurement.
{"formula": "Sr2AgPbCl8", "space_group": "P-1", "property": "band gap", "method": {"name": "HSE06, without phonons or spin–orbit coupling, but for the values that name the coupling", "program": "dft", "known_error": "We have no test on such magnets, and in our tests on 44 magnetic insulators of 3d metals HSE06 missed the measured gap by 0.7 eV on average."}, "notes": ["Whether the gap is direct is judged in the zone of the magnetic cell, which is twice as large as the crystal's primitive cell and folds its bands.", "That is with the moments along c, and is only an estimate, since a magnet's band edges may be other states in the two methods.", "The remaining notes are on the crystal's structure and ground state.", "r²SCAN+rVV10 can choose the wrong magnetic order, or give one to a crystal that really has none."], "caution": "The crystal's structure or ground state is in some doubt; see the notes after the results.", "structure": {"cell": {"a": 4.923, "b": 6.878, "c": 9.819, "alpha": 82.44, "beta": 88.31, "gamma": 82.94}, "sites": [["Ag", "1a", 0, 0, 0], ["Sr", "2i", 0.5013, 0.4739, 0.7546], ["Pb", "1b", 0, 0, 0.5], ["Cl", "2i", 0.0344, 0.3028, 0.2634], ["Cl", "2i", 0.0436, 0.1865, 0.7719], ["Cl", "2i", 0.425, 0.7666, -0.0265], ["Cl", "2i", 0.507, 0.7481, 0.4827]], "relaxed_in": "r²SCAN+rVV10", "starting_structure": "a calculated one from the Alexandria database"}, "values": {"band_gap_eV": 1.52, "gap_type": "indirect", "least_direct_gap_eV": 1.59, "band_gap_with_spin_orbit_eV": 1.52, "sizes_of_the_largest_moments_within_atomic_spheres_μB": {"Ag": 0.41, "Cl": 0.13}}, "ground_state": {"method": "r²SCAN+rVV10", "program": "dft", "energy_above_hull_meV_per_atom": 53, "band_gap_eV": 0.62, "band_gap_with_spin_orbit_eV": 0.61, "magnetic_order": "antiferromagnetic"}, "notes_on_the_results": {"notes": ["Spin–orbit coupling doesn't change the gap in r²SCAN+rVV10 on this structure, and so is taken not to change HSE06's.", "The coupling changes the ground state's gap by at most a third, and on average narrows its direct gaps by under a third of the least one, so the bands are taken not to be inverted by it.", "The remaining notes are on the crystal's structure and ground state.", "The crystal's relaxation moved far from the starting structure."]}, "run_times": {"this_property": ["HSE06 single point with band energies (24 atoms, 18 k-points, bands at 7 k-points, spin-polarised): 1.7 min on 32 vCPUs (Intel Xeon)."]}}